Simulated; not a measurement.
{"formula": "Ir4Si5", "space_group": "P-4c2", "property": "electric field gradients and quadrupole couplings", "method": {"name": "r²SCAN", "program": "dft", "known_error": "These runs use's own PAW data, which differ from the ground state's."}, "notes": ["The gradients are for atoms at rest. Vzz is the tensor's principal value of largest size. A coupling is the size of eQVzz/h, for the isotope's tabulated quadrupole moment Q (Stone, IAEA, INDC(NDS)-0833, 2021). A site's number counts its element's sites in the structure's order.", "Spin–orbit coupling is left out, which can move the gradients at and beside Ir. In our tests it moved some heavy elements' by next to nothing, and Bi's in Bi₂Se₃ by over half.", "The remaining notes are on the crystal's structure and ground state.", "In an intermetallic compound, boride, carbide or silicide of a transition metal, the gap in r²SCAN can be too wide as well as too narrow."], "caution": "Some of these results are doubtful; see the notes after them.", "structure": {"cell": {"a": 5.478, "c": 17.833}, "sites": [["Ir", "2a", 0, 0, 0.25], ["Ir", "2c", 0, 0, 0], ["Ir", "4h", 0.5, 0.5, 0.1355], ["Ir", "4i", 0, 0.5, 0.0552], ["Ir", "4i", 0, 0.5, 0.323], ["Si", "4e", 0.3268, 0.3268, 0.25], ["Si", "8j", 0.1448, 0.2129, 0.6413], ["Si", "8j", 0.1915, 0.3444, 0.4432]], "relaxed_in": "r²SCAN", "starting_structure": "a guess, made by putting other elements into another crystal's structure, and relaxing or resizing it with learned potentials"}, "values": {"sites": {"Ir1": {"Vzz_1e21_V_per_m2": -16.9, "asymmetry": 0.52, "Vzz_axis": "along c", "isotope": "191Ir", "quadrupole_coupling_size_MHz": 333, "highest_NQR_line_MHz": 174}, "Ir2": {"Vzz_1e21_V_per_m2": 2.29, "asymmetry": 0.0, "Vzz_axis": "along c", "isotope": "191Ir", "quadrupole_coupling_size_MHz": 45.2, "highest_NQR_line_MHz": 22.6}, "Ir3": {"Vzz_1e21_V_per_m2": -17.2, "asymmetry": 0.64, "Vzz_axis": "along c", "isotope": "191Ir", "quadrupole_coupling_size_MHz": 339, "highest_NQR_line_MHz": 181}, "Ir4": {"Vzz_1e21_V_per_m2": -21.2, "asymmetry": 0.49, "Vzz_axis": "along c", "isotope": "191Ir", "quadrupole_coupling_size_MHz": 418, "highest_NQR_line_MHz": 217}, "Ir5": {"Vzz_1e21_V_per_m2": 7.91, "asymmetry": 0.51, "Vzz_axis": "at right angles to c", "isotope": "191Ir", "quadrupole_coupling_size_MHz": 156, "highest_NQR_line_MHz": 81.4}, "Si1": {"Vzz_1e21_V_per_m2": -4.94, "asymmetry": 0.67}, "Si2": {"Vzz_1e21_V_per_m2": -7.54, "asymmetry": 0.93}, "Si3": {"Vzz_1e21_V_per_m2": -6.14, "asymmetry": 0.37}}}, "ground_state": {"method": "r²SCAN", "program": "dft", "energy_above_hull_meV_per_atom": 35, "magnetic_order": "none"}, "notes_on_the_results": {"notes": ["By Löwdin's projections in the DFT code, Ir1's d orbitals hold 8.06 electrons, and dxy + dx²−y² − (dxz + dyz)/2 − dz² is +0.07, with z along the axis of Vzz; Ir3's d orbitals hold 8.11 electrons, and dxy + dx²−y² − (dxz + dyz)/2 − dz² is −0.06, with z along the axis of Vzz; Ir4's d orbitals hold 8.09 electrons, and dxy + dx²−y² − (dxz + dyz)/2 − dz² is −0.03, with z along the axis of Vzz. These counts move charge from anions to cations, so they compare only between sites with like neighbours, and to about 0.03 electron. A positive imbalance makes Vzz more positive, but uneven p orbitals, which aren't counted, often outweigh it.", "The gradient at Ir1, Ir2, Ir3, Ir4 and Ir5 is less sure than the known error says.", "Where the asymmetry is near 1, Vzz's sign and axis say little.", "The remaining notes are on the crystal's structure and ground state.", "The crystal lies 35 meV per atom above another structure of this formula, one from the Materials Project in space group P2_1/m."]}, "run_times": {"this_property": ["r²SCAN single point with electric field gradients (36 atoms, 100 k-points): 1.8 min on 4 vCPUs (Intel Xeon).", "r²SCAN single point (36 atoms, 100 k-points): 45 s on 16 vCPUs (Intel Xeon).", "Together these used 19 vCPU-minutes."]}}